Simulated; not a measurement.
{"formula": "HfNTe", "space_group": "Pmmn", "property": "relaxed structure and formation energy", "method": {"name": "r²SCAN+rVV10", "program": "dft", "known_error": "On layered crystals in our tests, it missed measured formation enthalpies by 0.08 eV per atom and volumes by 1.9% on average. Its competing phases and elements may have used any of our builds. Put on one zero, their energies agreed within 0.13 meV per atom in nine of ten, but about one magnetic run in fifty ended in another state."}, "notes": ["The values with spin–orbit coupling rest on a further run, with no atom moved. All the others leave it out.", "The hull is built from a list of measured and predicted phases of these elements, in the same method. Most of those were relaxed by a learned potential and then loosely by DFT, which in a few left the potential's cell as it was.", "In our tests the cohesive energies of 22 transition metals missed by 0.4 eV per atom on average, and a compound carries its elements' errors in proportion.", "The states at the Fermi level are averaged over about 0.1 eV.", "The formation energy is relative to hcp Hf, N₂ molecules and trigonal Te.", "Our list of phases has no other structure of this formula, so none was compared."], "structure": {"origin_choice": 2, "cell": {"a": 3.395, "b": 4.097, "c": 10.091}, "sites": [["Hf", "2a", 0.25, 0.25, 0.0878], ["N", "2b", 0.25, 0.75, 0.0327], ["Te", "2b", 0.25, 0.75, 0.6654]], "relaxed_in": "r²SCAN+rVV10", "before_relaxation": {"source": "a calculated one from the Alexandria database", "space_group": "Pmmn", "origin_choice": 2, "cell": {"a": 3.388, "b": 4.155, "c": 10.696}, "sites": [["Hf", "2a", 0.25, 0.25, 0.0822], ["N", "2b", 0.25, 0.75, 0.0323], ["Te", "2b", 0.25, 0.75, 0.6819]]}}, "values": {"formation_energy_eV_per_atom": -1.316, "energy_above_hull_meV_per_atom": 90, "cohesive_energy_eV_per_atom": 5.98, "band_gap_eV": 0.0, "states_at_fermi_level_per_eV_per_atom": 0.28, "unenhanced_sommerfeld_coefficient_mJ_per_K2_per_mol_of_atoms": 0.65, "density_g_per_cm3": 7.57, "volume_Å3_per_atom": 23.4, "magnetic_order": "none", "formation_energy_with_spin_orbit_eV_per_atom": -1.32, "band_gap_with_spin_orbit_eV": 0.0, "states_at_fermi_level_with_spin_orbit_per_eV_per_atom": 0.27, "dimensions_of_bonding": 2, "is_polar": false, "nearest_neighbours_Å": {"Hf–N": 2.09, "Hf–Te": 3.01}, "neighbours": {"Hf": "4 N (2 at 2.09 and 2 at 2.12 Å) and 2 Te at 3.01 Å", "N": "4 Hf (2 at 2.09 and 2 at 2.12 Å)", "Te": "2 Hf at 3.01 Å (69° apart) and 2 Te at 3.40 Å"}, "shortest_distances_of_other_pairs_Å": {"Hf–Hf": 3.2}, "lowest_mixture_of_other_formulas": [{"formula": "Hf2N2Te", "space_group": "P-3m1", "share_of_atoms": 0.833, "formation_energy_eV_per_atom": -1.687, "structure_is_by_analogy": true}, {"formula": "Te", "share_of_atoms": 0.167}], "energy_above_that_mixture_meV_per_atom": 90}, "notes_on_the_results": {"notes": ["DFT reaches this structure both by itself and after a learned potential has taken the relaxation's first steps. No distortion of lower symmetry was looked for, except any that an order of spins or orbitals brings, so the crystal may be unstable against one.", "Through its 4 N and 2 Te, Hf shares edges with 6 Hf, and corners with 2 Hf (Hf–N–Hf 150°).", "The strongest bonds, judged by their lengths, form layers, and the shortest contact between those is Te–Te at 4.27 Å.", "No lower state came from starting with parallel spins."]}, "run_times": {"relaxation_and_ground_state": ["The learned potential PET-MAD, first guess at the structure, which DFT may not use (6 atoms): 15 s on 4 vCPUs (AMD EPYC).", "r²SCAN+rVV10 single point, 5 runs (6 atoms): from 11 s (72 k-points, spin-polarised) to 36 s (240 k-points, spin-polarised, light settings) on 4 vCPUs (Intel Xeon), summing to 88 s.", "r²SCAN+rVV10 relaxation, 5 runs (6 atoms): from 10 s (270 k-points, 9 steps) to 33 s (640 k-points, 6 steps) on 16 vCPUs (Intel Xeon), summing to 92 s.", "r²SCAN+rVV10 single point with band energies (6 atoms, 324 k-points, bands at 294 k-points): 8 s on 16 vCPUs (Intel Xeon).", "r²SCAN+rVV10 single point with density of states (6 atoms, 120 k-points, 960-point k-mesh for the density of states): 12 s on 4 vCPUs (Intel Xeon).", "r²SCAN+rVV10+SOC single point with density of states (6 atoms, 120 k-points, 960-point k-mesh for the density of states): 18 s on 16 vCPUs (Intel Xeon).", "Together these used 39 vCPU-minutes."]}}